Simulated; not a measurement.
{"property": "how strain changes a hop's barrier", "host": "wurtzite ZnO", "formula": "ZnO", "defect": "an interstitial Na", "symbol": "Na_i", "method": "Plane-wave PAW DFT, in a supercell of 140 sites with one k-point away from Γ, Gaussian smearing of 0.01 eV and no symmetry, at 0 K and without vibrations, dispersion or spin–orbit coupling. The starts are the lowest form and the highest saddle of the lowest path for long-range travel that a search with elastic bands had found in r²SCAN, without strain and with an older build. r²SCAN relaxed the atoms to 0.005 eV/Å without strain, and to 0.01 at each strain of the series. The saddle, to twice those forces, came from a minimum-mode search that tested its curvature and order once but not its ends, and was mostly followed by relaxations across that mode and our own Newton steps along it. HSE06 and PBEsol each moved the atoms again, without strain. Each method has its own lattice and elastic constants, and its cutoff's middle is 570 eV in r²SCAN, 510 eV in HSE06 and 510 eV in PBEsol. Each relaxed cell was searched for lower electronic states. A strained one starts from the unstrained structure and magnetic order, so another form may come lower under strain. Dipoles come from the stress less the perfect supercell's, averaged over the defect's own symmetry. Charged formation energies have Kumagai and Oba's correction, with r²SCAN's static permittivity and its slope in the strain. Their dipoles take the band edge's own slope, in place of the program's estimated offset. A barrier is a plain difference of energies.", "known_error": "This kind missed its check against measurements. The main methods missed five measured migration volumes, all small, by 93% of their mean size on average. Only one was in a host with a gap, germanium, where r²SCAN has the right sign but over twice the size. No saddle's anisotropy was checked. A migration volume can depend on the supercell's size, mostly in oxides and Ge. In r²SCAN a larger supercell changed 13 of 77 migration volumes by over 10% and 0.5 Å³, with a median of 19% among those. Ten of them were among the 32 in oxides, and two among the five in Ge.", "definitions": "Strain and stress are positive in tension. The conventional cell's a lies along x and its b in the plane of x and y, and tensors are listed as xx, yy, zz, yz, xz and xy. The elastic dipole is minus the formation energy's slope in the strain, with the atoms' chemical potentials fixed. The relaxation volume is that energy's slope in the pressure, where 1 Å³ is 6.24 meV/GPa. It's the crystal's change of volume at a fixed number of sites. An atom's listed neighbours are only its nearest, and may leave out bonds that are over about a tenth longer. A charged defect's values depend on where its electrons go, and have the Fermi level tied to the valence band's top unless they name the conduction band. Where a strain splits either edge, dipoles and slopes take its mean. The barrier is the saddle's energy over the lowest form's, which needn't lie beside it, and leaves out the defect's formation. The migration dipole is the saddle's less the mean over the lowest form's orientations, and a positive migration volume means that pressure raises the barrier. Under biaxial strain the crystal is a film on the named plane with a free face, and under uniaxial stress a bar along the named direction with free sides, both by linear elasticity. Slopes are for the printed orientation under each equivalent plane or direction. The series takes at each sign the one that lowers the energy most, as if the defect could turn, and does so for the form and the saddle separately, so it gives the easiest copy of this hop, which needn't be enough for long-range travel. The barrier's slopes hold only while a strain splits the lowest form's orientations by less than kT.", "notes": ["Another path's top lay within 0.15 eV of this saddle, and could come lower under strain.", "This charge needn't be the stable one at a given Fermi level.", "Without strain, one such path runs only within one plane, or any equivalent one, and the search found none as low that spreads further."], "host_crystal": {"space_group": "P6_3mc", "a_b_c_Å": {"r²SCAN": [3.236, 3.236, 5.211], "HSE06": [3.249, 3.249, 5.221], "PBEsol": [3.23, 3.23, 5.213]}, "volume_per_atom_Å3": {"r²SCAN": 11.81, "HSE06": 11.94, "PBEsol": 11.77}, "bulk_modulus_GPa": {"r²SCAN": 150, "HSE06": 145, "PBEsol": 145}, "elastic_constants_in_r²SCAN_GPa": {"C11": 210, "C12": 130, "C13": 113, "C33": 222, "C44": 38, "C66": 40}, "band_gap_eV": {"r²SCAN": 1.26, "HSE06": 2.52, "PBEsol": 0.72}, "gap_under_pressure_meV_per_GPa": {"r²SCAN": 10.3, "HSE06": 16.1, "PBEsol": 9.9}}, "lowest_form": {"charge": 1, "net_spin_μB": 0, "structure_in_r²SCAN": {"point_group_within_0.1_Å": "3m", "in_words": "One Na lies between the sites, with 3 O at 2.15 Å, 3 O at 2.32 Å, 3 Zn at 2.35 Å and 3 Zn at 2.64 to 2.65 Å.", "nearest_atoms_Å": ["Na 0.00 0.00 0.00", "O 1.62 -0.94 1.06", "O 0.00 1.87 1.06", "O -1.62 -0.94 1.06", "O 1.57 0.91 -1.46", "O -1.57 0.91 -1.46", "O 0.00 -1.81 -1.46", "Zn 0.00 2.13 -1.01", "Zn 1.84 -1.06 -1.01", "Zn -1.84 -1.06 -1.01", "Zn 1.68 0.97 1.80", "Zn -1.68 0.97 1.80", "Zn 0.00 -1.95 1.79"]}, "Bader_charges_and_volumes_in_r²SCAN": "Na +0.82 e and 5.9 Å³; the perfect host's O -1.29 e and 13.1 Å³; the perfect host's Zn +1.29 e and 10.5 Å³", "elastic_dipole_eV": {"r²SCAN": [11.4, 11.4, 7.7, 0.0, 0.0, 0.0], "HSE06": [11.0, 11.0, 7.0, 0.0, 0.0, 0.0], "PBEsol": [11.3, 11.3, 7.6, 0.0, 0.0, 0.0]}, "relaxation_volume_Å3": {"r²SCAN": 10.8, "HSE06": 10.6, "PBEsol": 11.1}, "relaxation_volume_with_the_Fermi_level_at_the_conduction_band_Å3": {"r²SCAN": 12.5, "HSE06": 13.2, "PBEsol": 12.7}}, "saddle": {"charge": 1, "net_spin_μB": 0, "structure_in_r²SCAN": {"point_group_within_0.1_Å": "m", "in_words": "One Na lies between the sites, with 1 O at 2.03 Å, 1 O at 2.22 Å, 1 Zn at 2.29 Å, 1 Zn at 2.59 Å and 2 Zn at 2.92 to 2.93 Å. One Zn lies between the sites, with 4 O at 1.92 to 1.99 Å, 1 Na at 2.29 Å and 3 Zn at 2.54 to 2.60 Å. One O lies between the sites, with 3 Zn at 1.96 to 2.00 Å, 1 Na at 2.03 Å and 1 Zn at 2.24 Å. A site of Zn, which in the perfect crystal has 4 neighbours at a mean 1.97 Å, is empty, with 3 O at 2.00 to 2.03 Å from its middle. A site of O, which in the perfect crystal has 4 neighbours at a mean 1.97 Å, is empty, with 3 Zn at 2.12 to 2.25 Å from its middle. The host's other largest moves are Zn by 0.38 Å, Zn by 0.31 Å, O by 0.31 Å and Zn by 0.30 Å.", "nearest_atoms_Å": ["Zn 0.12 0.07 -2.21", "Na -0.31 -0.18 0.02", "O 0.05 0.03 2.00", "O 1.67 -0.91 -1.64", "O 0.06 1.90 -1.62", "O 0.08 0.05 -4.16", "Zn 1.76 -0.93 1.94", "Zn 0.08 1.99 1.95", "O -1.54 -0.90 -1.69", "Zn -1.68 -0.98 2.07", "Zn 0.09 0.05 4.24", "Zn 0.07 2.14 -3.69", "Zn 1.88 -1.02 -3.71", "Zn -1.71 -0.99 -3.73", "O -1.64 -0.96 3.98"]}, "Bader_charges_and_volumes_in_r²SCAN": "Na +0.85 e and 7.9 Å³; Zn +1.22 e and 9.5 Å³; O -1.33 e and 12.9 Å³", "elastic_dipole_eV": {"r²SCAN": [13.1, 13.2, 18.5, 0.5, 0.8, 0.0], "HSE06": [12.5, 12.6, 18.2, 0.4, 0.8, 0.0], "PBEsol": [12.8, 12.9, 18.3, 0.4, 0.6, 0.0]}, "relaxation_volume_Å3": {"r²SCAN": 16.0, "HSE06": 16.0, "PBEsol": 16.2}, "relaxation_volume_with_the_Fermi_level_at_the_conduction_band_Å3": {"r²SCAN": 17.6, "HSE06": 18.6, "PBEsol": 17.8}}, "hop": {"largest_moves_between_its_ends": "Na by (-1.6, 2.8, 0.0) Å", "barrier_eV": {"r²SCAN": 0.93, "HSE06": 0.94, "PBEsol": 0.79}, "migration_dipole_eV": {"r²SCAN": [1.6, 1.7, 10.8, 0.5, 0.8, 0.0], "HSE06": [1.5, 1.6, 11.2, 0.4, 0.8, 0.0], "PBEsol": [1.5, 1.6, 10.6, 0.4, 0.6, 0.0]}, "migration_volume_Å3": {"r²SCAN": 5.2, "HSE06": 5.5, "PBEsol": 5.1}, "slopes_of_the_barrier": {"meV_per_%_of_biaxial_strain": {"(0 0 1)": {"r²SCAN": 77, "HSE06": 76, "PBEsol": 76}}, "meV_per_%_of_strain_under_uniaxial_stress": {"[1 0 0], [1 1 0]": {"r²SCAN": 21, "HSE06": 22, "PBEsol": 20}, "[0 1 0]": {"r²SCAN": 19, "HSE06": 21, "PBEsol": 20}}}, "classical_rates_with_an_assumed_prefactor_of_1e13_per_s": {"at_400_°C": {"log10_of_hops_per_s": {"r²SCAN": 6.0, "HSE06": 6.0, "PBEsol": 7.1}, "factor_at_1_GPa_of_pressure": {"r²SCAN": 0.57, "HSE06": 0.56, "PBEsol": 0.58}, "range_of_the_methods_in_decades": 1.1}}}, "agreement_of_the_methods": "Each of the defect's volumes and slopes has 3 methods. Of the 8 that aren't close to zero, they agree on every sign, and their range is a median 5% of the largest size.", "series_in_r²SCAN": {"hydrostatic_pressure": {"volume_change_%": [-1.5, 0.0, 1.5], "pressure_GPa": [2.33, 0.0, -2.17], "lowest_form": {"mean_distance_from_Na_to_its_6_nearest_O_Å": [2.224, 2.238, 2.252]}, "saddle": {"mean_distance_from_Na_to_its_2_nearest_O_Å": [2.116, 2.126, 2.133]}, "barrier_eV": [1.006, 0.934, 0.862]}, "biaxial_strain_on_(0 0 1)": {"strain_%": [-2.0, -1.0, 0.0, 1.0, 2.0], "stress_GPa": [-4.6, -2.27, 0.0, 2.19, 4.27], "volume_change_per_unit_strain": 0.98, "lowest_form": {"mean_distance_from_Na_to_its_6_nearest_O_Å": [2.223, 2.23, 2.238, 2.246, 2.254]}, "saddle": {"mean_distance_from_Na_to_its_2_nearest_O_Å": [2.139, 2.133, 2.126, 2.117, 2.107]}, "barrier_eV": [0.775, 0.856, 0.934, 1.009, 1.08]}, "uniaxial_stress_along_[1 0 0]_unless_another_is_named": {"strain_%": [-1.0, 0.0, 1.0], "stress_GPa": [-1.21, 0.0, 1.18], "volume_change_per_unit_strain": 0.26, "lowest_form": {"mean_distance_from_Na_to_its_6_nearest_O_Å": [2.236, 2.238, 2.24]}, "saddle": {"direction": ["[1 0 0]", null, "[0 1 0]"], "mean_distance_from_Na_to_its_2_nearest_O_Å": [2.128, 2.126, 2.125]}, "barrier_eV": [0.911, 0.934, 0.951]}}, "run_times": ["r²SCAN relaxation and search for lower states of the perfect supercell, in the DFT code (140 atoms): 112 s on 8 vCPUs (AMD EPYC).", "r²SCAN relaxation and search for lower states, in the DFT code (141 atoms): 154 s on 8 vCPUs (Intel Xeon).", "r²SCAN relaxations and searches for lower states under strain of the perfect supercell, in the DFT code, 4 runs (140 atoms): 156 to 310 s each on 8 vCPUs (AMD EPYC).", "r²SCAN relaxations and searches for lower states under strain, in the DFT code (141 atoms): 1,140 s on 8 vCPUs (Intel Xeon).", "r²SCAN saddle search and search for lower states, in the DFT code (141 atoms): 1,200 s on 8 vCPUs (Intel Xeon).", "r²SCAN saddle searches and searches for lower states under strain, in the DFT code (141 atoms): 981 s on 8 vCPUs (AMD EPYC).", "HSE06 relaxation and search for lower states of the perfect supercell, in the DFT code (140 atoms): 24 s on one H200.", "HSE06 relaxation and search for lower states, in the DFT code (141 atoms): 23 s on one H200.", "HSE06 saddle search and search for lower states, in the DFT code (141 atoms): 27 s on one H200.", "PBEsol relaxation and search for lower states of the perfect supercell, in the DFT code (140 atoms): 54 s on 8 vCPUs (AMD EPYC).", "PBEsol relaxation and search for lower states, in the DFT code (141 atoms): 78 s on 8 vCPUs (AMD EPYC).", "PBEsol saddle search and search for lower states, in the DFT code (141 atoms): 100 s on 8 vCPUs (Intel Xeon)."]}